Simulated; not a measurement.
{"formula": "Cu2HgSiTe2S2", "space_group": "C2", "property": "point defect", "of": {"defect": "P on Si's site"}, "method": {"name": "HSE06 supercell at one k-point, with the atoms held where r²SCAN left them after a search in PBEsol, and corrected for its size", "program": "VASP 6.6.1, with our DFT code for the band gap and the permittivities, and pydefect 0.10.1 for the correction"}, "notes": ["Only the nearest neighbours are listed, so longer bonds may be left out.", "A shallow level's depth isn't the hybrid's own, since the model takes its mass and permittivity from the study in r²SCAN.", "The remaining notes are on the crystal's structure and ground state.", "r²SCAN puts Cu's and Ag's filled d levels too high, so such a compound's gap is typically 0.6 to 1.1 eV too narrow, and can close."], "caution": "Some of these results are doubtful; see the notes after them.", "values": {"host_band_gap_eV": 1.01, "stable_charges": [1, 0], "transition_levels": [{"charges": "+1/0", "above_valence_band_eV": 1.01, "below_conduction_band_eV": 0.0, "kind": "shallow donor"}]}, "structure": {"cell": {"a": 12.314, "b": 5.816, "c": 5.8, "beta": 116.01}, "sites": [["Cu", "4c", 0.2499, 0, 0.3033], ["Hg", "2a", 0, 0.5007, 0], ["Si", "2b", 0, 0.0482, 0.5], ["Te", "4c", 0.1412, 0.7927, 0.861], ["S", "4c", 0.1261, 0.2376, 0.4032]], "relaxed_in": "r²SCAN", "starting_structure": "a calculated one from the Open Quantum Materials Database"}, "ground_state": {"method": "r²SCAN", "program": "our DFT code", "energy_above_hull_meV_per_atom": 76, "magnetic_order": "none"}, "notes_on_the_results": {"notes": ["Charges from +1 to −1 were calculated, in a supercell of 48 atoms whose images lie 10.8 Å apart. There, at one mean-value k-point, away from Γ, VASP relaxed eleven defect structures with PBEsol, and then, with r²SCAN, the best at each charge that the defect held. A relaxation stops, often at its first step in the second functional, once it is predicted to gain under 4 meV more in the first or 8 meV in the second, and that gain is counted. One that runs out of steps may have up to 50 meV left. The size correction (after Kumagai and Oba) uses a static permittivity of 12.1 to 15.4 by axis, from our DFT code's perturbation theory with r²SCAN. That functional gives this crystal a direct gap of only 0.39 eV, so the permittivity is a rough one, from a coarse k-mesh that avoids the points of high symmetry.", "VASP then ran HSE06 on three of the defect's structures and on the perfect cell, with the atoms held. Those are the states that were stable in r²SCAN or might become so, and the hybrid hasn't tested any other charge. The valence-band top is the perfect cell's highest level, moved by r²SCAN's step from its k-point to the true top, and the gap of 1.0 eV is HSE06's by our DFT code. These values leave out spin–orbit coupling, which narrows the ground state's gap by 0.04 eV.", "As the Fermi level rises through the gap, the defect's charge goes from +1 to 0. (+1/0) is shallow: no deeper state of its electron was found, and a hydrogen-like model with a calculated band mass of 0.14 free-electron masses binds it by under 0.01 eV. No negative state was found to be stable in the gap (though the crossing (+1/−1) lies only 0.03 eV inside the conduction band).", "Counting from the valence-band top, the study from r²SCAN's energies, in the same gap, has (+1/−1) at 0.95 eV.", "At a charge of +1, it has 2 S at 2.13 Å and 2 Te at 2.57 Å, where Si had 2 S at 2.17 Å and 2 Te at 2.53 Å."], "on_the_method": {"known_error": "Twenty donors' levels were 0.13 eV from measured ones on average, but the eight deeper than 0.1 eV were 0.3 off and the worst 1.2."}}, "run_times": {"this_property": ["Our DFT code, r²SCAN single point (8 atoms, 48 k-points): 9 s on 4 vCPUs (AMD EPYC).", "Our DFT code, HSE06 single point with band energies (8 atoms, 75 k-points, bands at 2 k-points): 3.2 min on 16 vCPUs (Intel Xeon).", "Our DFT code, r²SCAN single point with band energies (8 atoms, 5×5×5 k-mesh, bands at 4 k-points): 17 s on 4 vCPUs (AMD EPYC).", "Our DFT code, r²SCAN DFPT permittivity and Born charges with their ground state (8 atoms, 50 k-points): 2.5 min on 16 vCPUs (AMD EPYC).", "Our DFT code, r²SCAN DFPT Γ-point phonons with their ground state (8 atoms, 50 k-points): 13 min on 16 vCPUs (Intel Xeon).", "pydefect, finite-size charge corrections, 12 runs: 2 to 3 s each on 4 vCPUs (AMD EPYC), summing to 31 s.", "Its runs, timed or not, include those on the perfect crystal, and the semilocal search for the defect's structures."]}}